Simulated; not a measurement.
{"formula": "Ba3SrGe2O8", "space_group": "P-3m1", "property": "Seebeck coefficient against doping and temperature", "of": {"carriers": "holes"}, "method": {"name": "Boltzmann equation at a constant relaxation time, on HSE06's bands with spin–orbit coupling, as our own script fitted them to its levels and r²SCAN's", "program": "The DFT code and BoltzTraP2 26.3.1", "known_error": "In our only tests with gaps over 1 eV in r²SCAN, on three oxides and TiCoSb, whose gaps reach 2.2 eV, it fell short of all 14 measured coefficients, typically by a third."}, "notes": ["BoltzTraP2 interpolated the bands from 61 k-points that symmetry leaves distinct, and misses further points near the edges by about 2 meV.", "Each mass is that of one parabolic band with as many holes and the same conductivity or Seebeck coefficient.", "The values without an axis are for grains of all orientations side by side.", "While one sign of carrier conducts, the coefficient depends on how the relaxation time changes with energy, and not on its length. The second set of values has scattering in proportion to the density of states, which in doped crystals missed measurements by more, nearly always falling short, and sometimes had the wrong sign.", "Doping only moves the Fermi level in the static crystal's bands, which is crude at 10²¹ per cm³. Phonon drag and polarons are left out, and whether the crystal can be so doped or so heated isn't calculated.", "The remaining notes are on the crystal's structure and ground state.", "The gap in r²SCAN is typically 20 to 30% too narrow, by our tests."], "caution": "Some of these results are doubtful; see the notes after them.", "values": {"net_doping_per_cm3": [1e+18, 1e+19, 1e+20, 1e+21], "seebeck_coefficient_microvolt_per_K": {"300 K": [742, 544, 348, 167], "600 K": [840, 642, 444, 251], "900 K": [897, 699, 501, 306]}, "seebeck_coefficient_with_scattering_by_density_of_states_microvolt_per_K": {"300 K": [632, 434, 242, 88], "600 K": [763, 565, 368, 183], "900 K": [841, 643, 446, 255]}, "seebeck_coefficient_by_axis_microvolt_per_K": {"a": {"300 K": [745, 547, 352, 173], "600 K": [877, 679, 481, 292], "900 K": [939, 741, 543, 348]}, "c": {"300 K": [740, 542, 346, 163], "600 K": [813, 615, 417, 220], "900 K": [853, 655, 457, 259]}}, "conductivity_over_relaxation_time_1e18_per_ohm_m_s": {"300 K": [0.0051, 0.051, 0.5, 4.3], "600 K": [0.0032, 0.032, 0.32, 3.0], "900 K": [0.0025, 0.025, 0.25, 2.4]}, "conductivity_over_relaxation_time_by_axis_1e18_per_ohm_m_s": {"a": {"300 K": [0.0028, 0.028, 0.27, 2.3], "600 K": [0.002, 0.02, 0.2, 1.9], "900 K": [0.0019, 0.019, 0.19, 1.9]}, "c": {"300 K": [0.0099, 0.098, 0.97, 8.3], "600 K": [0.0056, 0.056, 0.55, 5.1], "900 K": [0.0037, 0.037, 0.37, 3.5]}}, "fermi_level_below_the_valence_band_top_eV": {"300 K": [-0.15, -0.09, -0.03, 0.04], "600 K": [-0.38, -0.26, -0.14, -0.02], "900 K": [-0.63, -0.46, -0.28, -0.09]}, "conductivity_mass_in_electron_masses": {"300 K": [5.5, 5.5, 5.6, 6.5], "600 K": [8.8, 8.8, 8.8, 9.4], "900 K": [11, 11, 11, 12]}, "seebeck_mass_in_electron_masses": {"300 K": [6.8, 6.9, 6.9, 7.1], "600 K": [7.3, 7.3, 7.3, 7.4], "900 K": [7.6, 7.6, 7.6, 7.7]}, "highest_power_factor_over_relaxation_time_1e10_W_per_m_K2_s": {"300 K": 12, "600 K": 19, "900 K": 23}, "doping_at_that_power_factor_per_cm3": {"300 K": 9e+20, "600 K": 1e+21, "900 K": 1e+21}, "seebeck_coefficient_at_that_power_factor_microvolt_per_K": {"300 K": 172, "600 K": 251, "900 K": 306}, "gap_of_these_bands_eV": 5.8}, "structure": {"cell": {"a": 5.999, "c": 7.609}, "sites": [["Ba", "1a", 0, 0, 0], ["Ba", "2d", "1/3", "2/3", 0.3351], ["Sr", "1b", 0, 0, 0.5], ["Ge", "2d", "1/3", "2/3", 0.794], ["O", "2d", "1/3", "2/3", 0.0207], ["O", "6i", 0.1771, 0.8229, 0.7026]], "relaxed_in": "r²SCAN", "starting_structure": "a calculated one from the Alexandria database"}, "ground_state": {"method": "r²SCAN", "program": "dft", "energy_above_hull_meV_per_atom": 36, "magnetic_order": "none"}, "notes_on_the_results": {"notes": ["The holes are so heavy that they may hop rather than move in bands, which the calculation assumes.", "The bands are r²SCAN's, corrected by a fit to HSE06's own levels at 36 k-points. Near the edges the fit misses a point that is left out of it by about 2 meV, on average.", "The bands have a gap of 5.80 eV, against a gap of 4.89 eV in r²SCAN with spin–orbit coupling.", "Within 0.3 eV of their top, the valence bands have maxima at Γ (one valley), at Γ (one valley, 0.04 eV lower), at K (2 valleys, 0.04 eV lower), at Γ (one valley, 0.16 eV lower) and further off at other points. Valleys with a barrier of under 15 meV between them count as one.", "The highest power factor is sought among the dopings of 10¹⁷ to 10²¹ per cm³ that give the coefficient the carriers' own sign, and leave the Fermi level within 0.5 eV of the gap. At 600 and 900 K it is still rising at one of those limits."]}, "run_times": {"this_property": ["r²SCAN+SOC single point with band energies, 4 runs (14 atoms, 36 k-points): from 10 s (bands at 6 k-points) to 25 s (bands at 43 k-points) on 16 vCPUs (Intel Xeon), summing to 68 s.", "Gaussian-process model of a hybrid's correction to the bands, 3 runs: 2 s each on 4 vCPUs (Intel Xeon), summing to 6 s.", "HSE06+SOC single point with band energies, 2 runs (14 atoms, 18 k-points, light settings): 3.0 min (bands at 12 k-points) and 5.6 min (bands at 18 k-points) on 16 vCPUs (Intel Xeon).", "BoltzTraP2, band interpolation and Boltzmann transport (14 atoms, 17 bands, 61 irreducible k-points): 10 s on 4 vCPUs (Intel Xeon).", "BoltzTraP2, band interpolation and search for valleys (14 atoms, 17 bands, 61 irreducible k-points): 3 s on 4 vCPUs (Intel Xeon).", "Together these used 2.6 vCPU-hours."]}}